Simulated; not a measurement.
{"formula": "CoAs2", "space_group": "P2_1/c", "property": "point defect", "of": {"defect": "As vacancy", "site": ["As", "4e", 0.1571, 0.1344, 0.8259]}, "method": {"name": "r²SCAN supercell at one k-point, searched from several starting structures in PBEsol, corrected for its size, and set against HSE06's band edges", "program": "VASP 6.6.1, with our DFT code for the band edges and the permittivity, and pydefect 0.10.1 for the correction", "known_error": "This sort of defect wasn't checked systematically, but donors' levels deeper than 0.1 eV were 0.4 eV from measured ones on average, and anion vacancies' 0.6 eV; formation energies were 0.5 eV off for Schottky and Frenkel pairs, nearly all in halides, and a like calculation of neutral oxygen vacancies was 0.8 eV off."}, "notes": ["Aligned by the mean electrostatic potential, HSE06's valence-band top lies 0.24 eV below r²SCAN's, and its conduction-band bottom 0.18 eV below r²SCAN's, whose gap is 0.22 eV with the supercell's settings. Unless it is said below, a deep level stays put while those edges move, so its depth changes by that edge's shift.", "This method can miss carriers that trap themselves on low-spin Co in its oxides, so it may miss one on Co here, and a shallow level may in truth be deep."], "caution": "Some of these results are doubtful; see the notes after them.", "structure": {"cell": {"a": 5.886, "b": 5.847, "c": 5.937, "beta": 115.78}, "sites": [["Co", "4e", 0.2286, 0.0012, 0.2157], ["As", "4e", 0.1571, 0.1344, 0.8259], ["As", "4e", 0.3459, 0.6324, 0.1335]], "relaxed_in": "r²SCAN", "starting_structure": "a measured one from the Crystallography Open Database"}, "values": {"host_band_gap_eV": 0.28, "stable_charges": [0, -1], "further_charges_may_be_stable": true, "transition_levels": [{"charges": "0/-1", "above_valence_band_eV": 0.01, "below_conduction_band_eV": 0.27, "kind": "shallow acceptor"}], "formation_energy_with_fermi_level_at_valence_band_top_eV": {"0": 2.54, "-1": 2.54, "-2": 2.98}, "formation_energy_with_fermi_level_in_mid_gap_eV": 2.4, "growth_for_these_energies": {"favours_the_defect": "most", "chemical_potentials_from_elements_at_0_K_eV": {"As": -0.42}, "in_equilibrium_with": ["elemental Co"]}, "opposite_growth": {"chemical_potentials_from_elements_at_0_K_eV": {"As": -0.31}, "in_equilibrium_with": ["solid CoAs₃ from the Materials Project"], "adds_to_formation_energy_eV": 0.11}}, "ground_state": {"method": "r²SCAN", "program": "our DFT code", "energy_above_hull_meV_per_atom": 0, "magnetic_order": "none"}, "notes_on_the_results": {"notes": ["Charges from +3 to −3 were calculated, in a supercell of 72 atoms whose images lie 10.7 Å apart. There, at one mean-value k-point, away from Γ, VASP relaxed 14 defect structures with PBEsol, and then, with r²SCAN, the best at each charge that the defect held. A relaxation stops, often at its first step in the second functional, once it is predicted to gain under 4 meV more in the first or 8 meV in the second, and that gain is counted. One that runs out of steps may have up to 50 meV left. The size correction (after Kumagai and Oba) uses a static permittivity of 32 to 39 by axis, from our DFT code's perturbation theory with r²SCAN. That functional gives this crystal a direct gap of only 0.30 eV, so the permittivity is a rough one, from a coarse k-mesh that avoids the points of high symmetry. Of two sites it is on the one that is lowest at a charge of +1, by 0.06 eV in PBEsol. Its other charges were started only there, and on another site its levels may differ.", "The level (0/−1) is shallow: no deeper state of its hole was found by a search that began in PBEsol, and a hydrogen-like model with a calculated band mass of 0.47 free-electron masses binds it by under 0.01 eV.", "At a charge of −1, its 3 nearest Co (at first 2.31 Å away) move about 0.15 Å outwards, and its nearest As (at first 2.47 Å away) moves about 0.15 Å inwards.", "A separate search, for the crystal's doping limits, found this defect lower, with a formation energy at the valence-band top of 2.11 eV at a charge of +1, though perhaps on another site. So a stable charge or a level may be missing or wrong here.", "At a charge of −2, where it isn't stable, the last carriers may be the band's own, which only so small a cell holds near the defect. HSE06 may make the gap of a non-magnetic compound of Co far too wide, as it does pyrite's by over 1 eV, so levels may lie nearer one edge or both than is given. The edges' error also passes into the formation energies of charged states, and of those with a shallow or localised carrier.", "The remaining notes are on the crystal's structure and ground state.", "In r²SCAN, a gap as narrow as this crystal's is often half the real one, or less."]}, "run_times": {"this_property": ["Our DFT code, r²SCAN single point (12 atoms, 48 k-points): 10 s on 4 vCPUs (AMD EPYC).", "Our DFT code, HSE06 single point with band energies, 2 runs (12 atoms, 96 k-points): 3.5 min (bands at 5 k-points) and 4.3 min (bands at 7 k-points) on 16 vCPUs (AMD EPYC).", "Our DFT code, r²SCAN single point with band energies (12 atoms, 5×5×5 k-mesh, bands at 4 k-points): 11 s on 4 vCPUs (AMD EPYC).", "Our DFT code, r²SCAN DFPT permittivity and Born charges with their ground state (12 atoms, 48 k-points): 5.2 min on 16 vCPUs (AMD EPYC).", "Our DFT code, r²SCAN DFPT Γ-point phonons with their ground state (12 atoms, 48 k-points): 21 min on 16 vCPUs (AMD EPYC).", "pydefect, finite-size charge corrections, 13 runs: 2 to 3 s each on 4 vCPUs, summing to 31 s.", "Its runs, timed or not, include those on the perfect crystal, and any on an element, but not those behind its hull of competing phases."]}}